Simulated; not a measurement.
{"material": "amorphous SiO₂/largely crystalline HfO₂ with an oxide layer of 75% Ga and 25% Sc", "family": "dipole layers between amorphous silica and largely crystalline hafnia", "design": {"dopant": "Sc", "codopant": "Ga", "share": 75}, "added_cations_1e14_per_cm2": {"Ga": 5.44, "Sc": 1.81}, "method": "Learned potentials made this structure. NEP89 quenched the two films, and PET-MAD relaxed them, and then, with every mass set to 25 u, melted the middle of the stack at 5000 K, held it at 3200 K for 4.5 ps, cooled it to 1400 K in 9 ps and then to 100 K, and relaxed it. r²SCAN at 500 eV (PAW, Γ point, dipole correction) then relaxed it for up to 12 steps, towards 0.12 eV/Å. Atoms tagged 0 stayed where the potentials put them, and those tagged 2 moved as one body. The undoped stacks' and crystalline oxides' values were calculated beforehand in the DFT code, with the same PAW files. A threshold shift is the vacuum step of a blank, which is the same stack with a layer of HfO₂, less this stack's.", "check_against_measurements": "This method missed its check: for six elements, differences between mean shifts were 0.32 V off, where 0.25 was allowed and predicting no change gives 0.44. That supports a large change's direction, and not its size. The other quantities are unchecked. No measured shift was compared for Ga. Measured with Sc alone, in other stacks: −0.05 V for a whole film of its oxide, with fixed charge taken out (Adachi et al., ECS Transactions 11(4), 157, 2007).", "limits": "There is no silicon channel, gate metal or fixed charge, and the layer was put at the interface by hand. The potentials have no explicit long-range electrostatics. PET-MAD's energies favour large dipoles more than r²SCAN's do, so it probably exaggerates differences between layers. The slab's free faces can set its gap. The melt's height is fixed by an assumed volume for each oxide, which the added thickness mostly repeats.", "note": "This is one small glass. Its step scatters from glass to glass by 0.6 to 1.2 V, depending on the layer, so only the mean of many is a prediction. A state's shares are as the DFT code divides it among the atoms, and another division would give other shares.", "zero_of_the_shifts": "The blank only adds HfO₂ to HfO₂, which should shift nothing, yet its vacuum step lies 0.26 ± 0.05 V from that of the stack with no layer, for an unknown cause. So the zero of these shifts is unsure by about that much, and those from the blank were mostly more negative than the measured ones.", "threshold_shift_of_all_cells_V": {"mean": 0.043, "standard_error": 0.068, "cells": 127, "mean_from_the_stack_with_no_layer": 0.308}, "r2SCAN": {"vacuum_step_hafnia_less_silica_eV": -1.077, "slab_gap_eV": 4.008, "highest_filled_state_shares": {"O": 0.94, "Si": 0.0, "Hf": 0.06, "Ga": 0.0, "Sc": 0.0}, "lowest_empty_state_shares": {"O": 0.58, "Si": 0.03, "Hf": 0.12, "Ga": 0.26, "Sc": 0.01}, "threshold_shift_V": -0.482, "largest_force_left_eV_per_angstrom": 0.044, "dopants": {"Ga": {"effective_coordination_number": 3.91, "oxygen_bond_angstrom": 1.839, "share_of_its_oxygens_on_Si": 0.35, "share_of_its_oxygens_on_Hf": 0.6}, "Sc": {"effective_coordination_number": 5.35, "oxygen_bond_angstrom": 2.091, "share_of_its_oxygens_on_Si": 0.18, "share_of_its_oxygens_on_Hf": 0.82}}, "Si_O_Si_bridges": 44, "oxygens_on_one_Si": 8, "O_O_bonds": 0}, "structure_from_the_learned_potentials": {"cell_angstrom": [10.5, 10.5, 29.0], "elements": "O O Si O O O O Si Si O O Si O O O Si O O Si Si Si O O Si O O O Si O O Si Si O O O O O Si Si O O O Si Si O O Si O O Si O O O O O O O O O Si O Si Si O O O O Si Si O O Si O Hf O Hf O Hf Hf O O Hf Hf O O O O Hf O O O O O O O Hf O Hf O Hf O Hf O O Hf O O Hf O O O Hf O Hf O O O O O Hf O O O Hf O O O O Hf Hf O Hf Hf Hf O O O Hf O O O O O Hf Ga O O Ga Ga O Sc O O O Ga O O Ga O O O Sc Ga O", "tags": "01110100010100111001001000001100110001001010111011101010000110101111011111221112112122221122211211111212211122222222111112111212122112122221122211111111111111111111", "positions_angstrom": [[2.293, 9.936, 7.304], [7.839, 0.427, 10.026], [4.28, 6.108, 11.716], [3.193, 5.101, 11.032], [10.026, 10.475, 7.51], [9.634, 5.803, 11.964], [7.614, 9.796, 6.201], [3.198, 8.731, 6.71], [0.568, 2.601, 8.778], [3.853, 9.239, 13.728], [9.346, 1.275, 5.413], [2.746, 8.587, 12.759], [1.461, 1.271, 8.785], [9.196, 4.045, 5.544], [5.716, 3.009, 11.909], [6.804, 6.022, 9.82], [1.098, 2.033, 14.678], [6.15, 9.936, 8.356], [1.002, 10.329, 8.204], [7.169, 3.57, 11.54], [3.392, 6.002, 7.586], [3.493, 7.612, 7.863], [7.584, 4.548, 12.868], [0.441, 7.893, 5.91], [5.853, 1.203, 6.395], [0.282, 7.858, 7.551], [1.754, 5.787, 7.653], [6.083, 5.442, 6.852], [8.119, 6.95, 10.132], [5.259, 0.624, 10.813], [0.398, 6.431, 8.362], [9.341, 2.633, 6.333], [7.238, 4.48, 10.215], [3.711, 2.661, 10.224], [2.081, 8.043, 5.638], [0.166, 2.857, 7.236], [4.703, 9.292, 6.228], [3.042, 4.063, 9.808], [6.062, 10.117, 6.74], [10.09, 9.16, 5.329], [3.587, 1.758, 12.717], [6.029, 2.026, 8.856], [10.125, 2.593, 14.668], [9.2, 10.286, 6.104], [0.792, 9.438, 9.54], [1.478, 3.776, 9.435], [0.448, 9.623, 11.103], [9.614, 5.577, 7.766], [10.122, 0.495, 11.387], [4.517, 1.967, 11.442], [9.712, 2.384, 9.615], [6.267, 6.156, 8.295], [4.792, 5.413, 13.074], [4.55, 5.86, 6.385], [1.858, 9.643, 11.886], [10.116, 6.56, 5.398], [7.469, 5.895, 6.079], [5.995, 3.833, 6.856], [8.076, 2.392, 7.313], [6.292, 0.564, 9.542], [3.52, 7.521, 11.814], [9.087, 5.544, 6.19], [8.996, 1.38, 10.65], [3.85, 4.76, 8.556], [9.25, 5.878, 14.554], [4.941, 5.186, 17.471], [5.581, 6.412, 10.78], [9.208, 4.977, 13.241], [6.465, 2.39, 7.338], [8.222, 2.383, 11.65], [0.315, 6.59, 9.922], [9.565, 6.982, 10.884], [6.36, 4.853, 19.948], [8.06, 0.907, 19.407], [4.62, 0.528, 21.662], [8.112, 1.79, 23.241], [2.911, 8.704, 16.379], [1.104, 3.378, 19.451], [2.884, 4.945, 16.73], [6.358, 2.941, 23.67], [4.526, 2.463, 18.059], [3.046, 8.462, 18.356], [9.858, 4.376, 22.138], [10.112, 6.405, 18.745], [4.619, 5.778, 21.656], [9.865, 0.499, 23.615], [1.108, 0.533, 21.657], [4.614, 7.037, 23.238], [3.602, 3.505, 15.395], [4.841, 7.564, 19.233], [9.867, 8.191, 23.668], [8.115, 8.506, 21.855], [4.617, 8.505, 21.849], [6.538, 9.931, 20.015], [6.086, 0.588, 15.551], [4.613, 1.79, 23.241], [9.814, 4.23, 20.057], [4.501, 5.569, 19.474], [5.801, 8.309, 16.559], [5.021, 2.252, 16.232], [1.247, 4.103, 17.652], [1.109, 1.791, 23.24], [7.771, 7.431, 19.052], [1.109, 3.257, 21.848], [1.111, 7.041, 23.235], [1.033, 9.133, 18.259], [9.407, 7.509, 16.552], [7.962, 0.158, 15.824], [6.368, 0.5, 23.612], [4.612, 3.252, 21.846], [2.861, 5.748, 23.6], [9.865, 9.628, 22.141], [8.108, 5.783, 21.657], [2.86, 4.371, 22.136], [8.109, 3.256, 21.85], [1.103, 5.781, 21.655], [6.483, 3.517, 15.376], [2.904, 4.382, 20.005], [2.835, 6.466, 18.252], [6.311, 8.708, 18.497], [6.412, 1.864, 19.76], [2.862, 8.188, 23.666], [2.868, 9.732, 20.019], [4.562, 1.071, 19.504], [2.383, 1.739, 19.445], [6.362, 5.748, 23.614], [10.19, 1.716, 19.233], [6.362, 8.19, 23.671], [9.633, 8.263, 18.387], [6.368, 9.623, 22.144], [8.12, 0.533, 21.659], [1.028, 0.21, 19.594], [8.284, 5.495, 19.495], [6.36, 4.375, 22.14], [7.774, 1.766, 17.389], [9.86, 2.942, 23.668], [2.862, 0.499, 23.608], [8.114, 7.038, 23.242], [2.861, 2.94, 23.666], [8.195, 4.888, 17.591], [9.689, 9.738, 19.991], [1.114, 8.508, 21.844], [9.858, 5.749, 23.61], [2.865, 9.624, 22.141], [5.374, 6.564, 16.28], [4.614, 10.066, 18.117], [9.923, 8.415, 11.516], [2.285, 7.403, 15.227], [6.132, 4.842, 14.094], [6.733, 6.28, 15.093], [4.488, 9.703, 15.484], [8.046, 9.075, 14.68], [9.687, 3.558, 15.929], [9.995, 3.595, 13.374], [2.823, 2.075, 14.314], [9.035, 1.403, 14.743], [3.792, 6.314, 15.42], [7.956, 3.393, 16.607], [1.627, 7.809, 13.644], [8.118, 9.806, 17.788], [3.594, 0.978, 15.586], [10.145, 5.5, 16.802], [8.282, 7.371, 15.094], [1.351, 5.971, 15.89]]}, "structure_after_r2SCAN": {"cell_angstrom": [10.5, 10.5, 29.0], "elements": "O O Si O O O O Si Si O O Si O O O Si O O Si Si Si O O Si O O O Si O O Si Si O O O O O Si Si O O O Si Si O O Si O O Si O O O O O O O O O Si O Si Si O O O O Si Si O O Si O Hf O Hf O Hf Hf O O Hf Hf O O O O Hf O O O O O O O Hf O Hf O Hf O Hf O O Hf O O Hf O O O Hf O Hf O O O O O Hf O O O Hf O O O O Hf Hf O Hf Hf Hf O O O Hf O O O O O Hf Ga O O Ga Ga O Sc O O O Ga O O Ga O O O Sc Ga O", "tags": "01110100010100111001001000001100110001001010111011101010000110101111011111221112112122221122211211111212211122222222111112111212122112122221122211111111111111111111", "positions_angstrom": [[2.293, 9.936, 7.304], [7.788, 0.457, 10.063], [4.217, 6.139, 11.739], [3.144, 5.148, 11.014], [10.026, 10.475, 7.51], [9.53, 5.802, 11.979], [7.614, 9.796, 6.201], [3.198, 8.731, 6.71], [0.568, 2.601, 8.778], [3.68, 9.206, 13.873], [9.346, 1.275, 5.413], [2.622, 8.556, 12.85], [1.461, 1.271, 8.785], [9.196, 4.045, 5.544], [5.666, 2.947, 11.98], [6.733, 6.029, 9.846], [0.846, 2.01, 14.73], [6.15, 9.936, 8.356], [1.002, 10.329, 8.204], [7.089, 3.568, 11.599], [3.392, 6.002, 7.586], [3.493, 7.612, 7.863], [7.454, 4.56, 12.93], [0.441, 7.893, 5.91], [5.853, 1.203, 6.395], [0.282, 7.858, 7.551], [1.754, 5.787, 7.653], [6.083, 5.442, 6.852], [8.063, 6.936, 10.133], [5.18, 0.622, 10.808], [0.398, 6.431, 8.362], [9.341, 2.633, 6.333], [7.115, 4.485, 10.275], [3.683, 2.688, 10.265], [2.081, 8.043, 5.638], [0.166, 2.857, 7.236], [4.703, 9.292, 6.228], [3.026, 4.082, 9.814], [6.062, 10.117, 6.74], [10.09, 9.16, 5.329], [3.479, 1.779, 12.765], [6.029, 2.026, 8.856], [9.89, 2.638, 14.759], [9.2, 10.286, 6.104], [0.796, 9.452, 9.552], [1.469, 3.783, 9.427], [0.396, 9.621, 11.107], [9.614, 5.577, 7.766], [10.074, 0.498, 11.389], [4.438, 1.951, 11.492], [9.708, 2.38, 9.615], [6.267, 6.156, 8.295], [4.718, 5.417, 13.086], [4.55, 5.86, 6.385], [1.768, 9.62, 11.952], [10.116, 6.56, 5.398], [7.469, 5.895, 6.079], [5.995, 3.833, 6.856], [8.076, 2.392, 7.313], [6.246, 0.568, 9.557], [3.447, 7.538, 11.896], [9.087, 5.544, 6.19], [8.961, 1.408, 10.66], [3.85, 4.76, 8.556], [9.021, 6.001, 14.567], [4.623, 5.126, 17.605], [5.503, 6.468, 10.781], [9.062, 5.053, 13.295], [6.465, 2.39, 7.338], [8.21, 2.439, 11.656], [0.27, 6.565, 9.924], [9.511, 6.965, 10.878], [6.053, 4.858, 20.096], [7.786, 0.902, 19.551], [4.306, 0.536, 21.816], [7.798, 1.797, 23.395], [2.613, 8.69, 16.494], [0.807, 3.384, 19.614], [2.572, 4.946, 16.853], [6.044, 2.948, 23.824], [4.224, 2.363, 18.156], [2.742, 8.454, 18.477], [9.544, 4.383, 22.293], [9.819, 6.421, 18.916], [4.305, 5.785, 21.811], [9.551, 0.507, 23.77], [0.794, 0.541, 21.812], [4.3, 7.045, 23.392], [3.266, 3.507, 15.492], [4.55, 7.548, 19.394], [9.553, 8.198, 23.822], [7.801, 8.513, 22.009], [4.303, 8.512, 22.004], [6.158, 9.94, 20.158], [5.815, 0.601, 15.812], [4.299, 1.797, 23.395], [9.509, 4.24, 20.211], [4.197, 5.571, 19.623], [5.491, 8.232, 16.72], [4.703, 2.285, 16.325], [0.945, 4.122, 17.815], [0.795, 1.798, 23.394], [7.472, 7.432, 19.222], [0.795, 3.265, 22.003], [0.797, 7.048, 23.389], [0.735, 9.125, 18.418], [9.108, 7.495, 16.715], [7.707, 0.23, 15.991], [6.054, 0.507, 23.767], [4.298, 3.259, 22.0], [2.547, 5.756, 23.755], [9.551, 9.635, 22.296], [7.794, 5.791, 21.812], [2.546, 4.378, 22.29], [7.795, 3.264, 22.005], [0.789, 5.788, 21.809], [6.241, 3.505, 15.481], [2.593, 4.392, 20.156], [2.546, 6.461, 18.38], [6.008, 8.693, 18.638], [6.132, 1.855, 19.862], [2.548, 8.195, 23.821], [2.58, 9.721, 20.166], [4.294, 1.009, 19.638], [2.086, 1.731, 19.606], [6.048, 5.756, 23.768], [9.901, 1.713, 19.416], [6.048, 8.197, 23.826], [9.328, 8.268, 18.545], [6.054, 9.631, 22.298], [7.806, 0.54, 21.814], [0.74, 0.212, 19.75], [7.975, 5.496, 19.646], [6.046, 4.382, 22.295], [7.648, 1.79, 17.543], [9.546, 2.949, 23.822], [2.548, 0.506, 23.763], [7.8, 7.045, 23.396], [2.547, 2.947, 23.82], [7.92, 4.88, 17.739], [9.384, 9.739, 20.146], [0.8, 8.515, 21.998], [9.544, 5.757, 23.765], [2.551, 9.631, 22.296], [5.1, 6.49, 16.395], [4.295, 10.013, 18.222], [9.857, 8.413, 11.479], [2.028, 7.392, 15.315], [6.001, 4.834, 14.171], [6.503, 6.252, 15.236], [4.226, 9.693, 15.659], [7.769, 9.122, 14.901], [9.444, 3.625, 16.01], [9.844, 3.676, 13.488], [2.58, 2.07, 14.329], [8.757, 1.48, 14.854], [3.518, 6.281, 15.525], [7.724, 3.401, 16.71], [1.479, 7.757, 13.68], [7.806, 9.81, 17.946], [3.34, 0.982, 15.611], [9.876, 5.524, 16.99], [8.011, 7.401, 15.236], [1.059, 6.0, 16.027]]}, "run_times": ["melt and quench of 2 cells with the learned potential PET-MAD, 64 runs (164 atoms): 2,055 to 5,384 s each on 4 vCPUs (AMD EPYC, Intel Xeon).", "r²SCAN relaxation, 128 runs (164 atoms): 103 to 858 s each on 16 vCPUs (AMD EPYC, Intel Xeon).", "HSE06 single point, 4 runs (164 atoms): 388 to 704 s each on 16 vCPUs (AMD EPYC, Intel Xeon)."]}